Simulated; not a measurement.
{"property": "hyperfine couplings of a paramagnetic defect, as ESR and ENDOR would see them", "host": "wurtzite GaN", "formula": "GaN", "defect": "Mn on a site of Ga next to a vacancy of Ga", "symbol": "Mn_Ga–v_Ga", "charge": 0, "spin_S": "5/2", "method": "Every coupling is calculated by DFT, and not measured, in the plane-wave PAW program VASP 6.6.1 (a patched build), with the tensors as in Szász, Hornos, Marsman and Gali (Phys. Rev. B 88, 075202). Each is under its method's name: the screened hybrid HSE06; DD-PBE0, an unscreened hybrid with a share of 1/ε∞ = 0.184 of exact exchange (with ε∞ from r²SCAN in our DFT code); the meta-GGA r²SCAN; or the GGA PBEsol. With less exact exchange a trapped carrier tends to spread further. The cell has 156 sites, on r²SCAN's lattice from our DFT code, with the Γ point alone, a cutoff of 405 eV and the PAW files Ga_d_GW, Mn_pv and N. The starting structure and the spin came from an earlier search over sites, shapes and spins, in r²SCAN and HSE06 in our DFT code. HSE06 relaxed it at that spin, aiming at forces under 0.05 eV/Å. Each method was then made self-consistent at that one structure and spin, from HSE06's orbitals. To show the one k-point's error, which is probably smaller in the hybrids, PBEsol was also run on a 2×2×2 Monkhorst–Pack mesh. The contact term includes VASP's perturbative term for the core's polarisation at Mn and N, which VASP finds with a GGA's potential in every method. It leaves out the frozen core's polarisation at Ga. No zero-field splitting is given, since this method can't give one for spins on heavier atoms or on separate anions. The calculation is scalar-relativistic, with no spin–orbit coupling, and so has no g shift and no orbital term. It has no vibrations either. Nuclear spins, moments and abundances are from EasySpin's table, after Stone (IAEA INDC(NDS)-0658 and 0650).", "lab_check": "For transition-metal guests' own nuclei, the method missed its check against 28 measured couplings: HSE06's median error in a coupling's size was 39%, with 8 within 30%. DD-PBE0's was 39%, r²SCAN's 51% and PBEsol's 48%. Even the 16 d³ and d⁵ ions of V to Fe, which have little orbital moment, were all too small in size in HSE06, by 30 to 57%. The 5 d⁷ and d⁸ ions of Co, Ni and Cu, whose orbital term is left out, were all too large, by 15 to 216%. For nuclei other than transition-metal guests' own, the method passed its check against 73 measured couplings of 45 centres: HSE06's median error in a coupling's size was 7%, with 65 within 30%. DD-PBE0's was 7%, r²SCAN's 10% and PBEsol's 19%. HSE06's median error in 16 measured quadrupole couplings' sizes was 8%, and 58 of 71 centres had the point group of their source's model. Signs weren't checked, and many of the measured values were read from abstracts or from others' tables. Another 8 measured centres have no finished calculation.", "known_error": "In tests in HSE06 on a few centres, the largest coupling of the atom with the most spin changed by up to 7% in a cell twice as large (5 centres, in SiC, AlN, Si₃N₄ and HfO₂), by up to 3% with a higher cutoff and finer grids (9 centres), and by under 1% when relaxed further (10). In the first two of those tests, weaker couplings changed by up to 11% and 6%. All of those were at the Γ point. For five more centres in smaller cells of InGaZnO₄, In₂O₃ and ZnO, three of them at a mean-value point, the higher cutoff and finer grids changed none by over 4%. In narrower gaps the spin reaches further, and the errors are larger: for Se⁺ in Si, in PBEsol, 512 sites on a mesh changed the nearest Si's coupling by about 20%, and a weaker one by over a factor of two. Each PAW file was tested on a few small radicals or free ions, against all-electron X2C in PySCF in the same functional, with the coupling's operator by our own code. Each isotope below has VASP's error in a for the worst test with s-like spin, and for the worst with pure p or d spin, whose a comes from polarisation alone, where there was such a test. Those errors are percentages of the all-electron HSE06 value, and a positive one lies on the side away from zero. With p or d spin, much of r²SCAN's and PBEsol's difference from HSE06 in a is this error in the core's treatment, so b and the atoms' spins compare the functionals more fairly. The field gradients weren't tested in that way. Quadrupole couplings of B, Zn, Ga, Ge and In may be somewhat off. Searching 61 defects again, with three times the random moves, found a lower state at 7 of their 183 stable charges (4%).", "definitions": "Couplings are for H = S·A·I, with the state's whole spin S, and include the sign of the isotope's magnetic moment. The isotropic part a is the contact term. The axial part b is half of the dipolar principal value of largest size, so an axial tensor has a + 2b along its axis and a − b across it. At g = 2, 28.0 MHz splits a line by 1 mT. Vzz is the electric field gradient's principal value of largest size, and η is |Vxx − Vyy|/|Vzz|. In the methods other than HSE06, b and Vzz are from the principal values whose axes lie nearest to HSE06's. An atom's spin is the net spin, in electrons, of all the space that is nearer to it than to any other atom, so a vacancy's is shared among its neighbours. The parts by angular momentum are those within its PAW sphere, which misses much of a diffuse orbital and can take in some of a neighbour's. Places are in Å from the defect's middle. They and the axes are in the Cartesian frame of the primitive cell below. A small v is a vacancy.", "notes": ["Another state, with Sz = 1/2, was relaxed too, and in HSE06 lies 0.12 eV above this one. That one has opposed spins, and so is a mixture of spin states, whose own energies usually lie further apart.", "In HSE06 the opposed spins add to -0.38, with up to -0.34 on one atom. If that is a further unpaired electron, and not just polarisation, one determinant isn't a pure spin state, and these couplings lack the projection on to one, which can change them by a third or more.", "In PBEsol and PBEsol on the mesh a level is partly filled, or a filled one lies above an empty one, so there the state isn't a gapped ground state at this spin.", "Spin lies in the d shell of Mn. Except in high-spin d⁵ and octahedral d³, the missing orbital term can change its couplings by up to a factor of three, or even their sign."], "structure_in_HSE06": {"in_words": "One Mn lies on a 4-fold site of Ga, with 4 N at 1.72 to 1.98 Å. A 4-fold site of Ga is empty, 3.15 Å from the Mn.", "atoms_as_element_x_y_z_spin": ["Mn 0.00 -0.92 -1.28 3.19", "N 0.00 -1.20 0.42 -0.34", "N 0.00 0.89 -1.93 -0.02", "N 1.62 -1.84 -1.93 0.05", "N -1.62 -1.83 -1.94 0.05", "N 0.00 0.93 3.29 0.11", "N 1.81 1.96 0.57 0.84", "N -1.81 1.96 0.57 0.84"]}, "spin_on_all_atoms_by_element": {"HSE06": {"Ga": 0.08, "Mn": 3.19, "N": 1.73}, "DD-PBE0": {"Ga": 0.09, "Mn": 3.05, "N": 1.86}, "r²SCAN": {"Ga": 0.09, "Mn": 2.96, "N": 1.95}, "PBEsol": {"Ga": 0.15, "Mn": 2.72, "N": 2.12}, "PBEsol on the mesh": {"Ga": 0.16, "Mn": 2.72, "N": 2.12}}, "isotopes": {"⁵⁵Mn": {"I": "5/2", "γ/2π_MHz/T": 10.529, "Q_barn": 0.33, "natural_abundance_percent": 100.0, "tests_on_radicals": {"with pure d spin": {"all_electron_a_in_HSE06_MHz": -291, "VASP's_error_percent": {"HSE06": -9, "r²SCAN": 13, "PBEsol": 0}}}}, "⁶⁹Ga": {"I": "3/2", "γ/2π_MHz/T": 10.248, "Q_barn": 0.171, "natural_abundance_percent": 60.108, "tests_on_radicals": {"with s-like spin": {"all_electron_a_in_HSE06_MHz": 1783, "VASP's_error_percent": {"HSE06": -1, "r²SCAN": -3, "PBEsol": 0}}, "with pure p spin": {"all_electron_a_in_HSE06_MHz": -310, "VASP's_error_percent": {"HSE06": 22, "r²SCAN": 31, "PBEsol": 5}}, "VASP's_error_in_b_in_HSE06_percent": -2}}, "¹⁴N": {"I": "1", "γ/2π_MHz/T": 3.078, "Q_barn": 0.02044, "natural_abundance_percent": 99.632, "tests_on_radicals": {"with s-like spin": {"all_electron_a_in_HSE06_MHz": 127, "VASP's_error_percent": {"HSE06": 2, "r²SCAN": 13, "PBEsol": 5}}, "with pure p spin": {"all_electron_a_in_HSE06_MHz": 26.2, "VASP's_error_percent": {"HSE06": 6, "r²SCAN": 67, "PBEsol": 22}}, "VASP's_error_in_b_in_HSE06_percent": 3}}}, "about_the_shells": "No symmetry was imposed on the runs. The approximate point group has those of the crystal's operations that keep the nearby atoms within 0.07 Å (0.2 Å in a flexible network, if its bonds match), and the main spins and their couplings within 15%, in HSE06 or on a mesh if one was run. Spins and tensors are averaged over it, since the supercell and its k-point often have less symmetry than the defect. Where they split like nuclei by more than that, the group found is too low. A shell is the nuclei of one element that lie about as far from the defect's middle and whose principal values match within about 5% of the largest, by symmetry or by chance. Its values are their mean, and its place, neighbours and axis are those of one of them. Only the defect's own atoms, those with the most spin and the most strongly coupled are given, and none that lies nearly as close to the defect's image in the next cell. The values are for one frozen structure, whose spin can be gathered on fewer atoms than ESR finds. A real centre that hops or tunnels between like distortions shows their average, and one on another of the host's sites may differ.", "approximate_point_group": "Cs", "shells": [{"nucleus": "⁵⁵Mn", "count": 1, "role": "the defect's own and the one with the most spin in HSE06", "place_Å": "0.00 -0.92 -1.28", "neighbours": "4 N at 1.72 to 1.98 Å", "spin_on_each_atom": {"HSE06": 3.189, "DD-PBE0": 3.052, "r²SCAN": 2.963, "PBEsol": 2.724, "PBEsol on the mesh": 2.719}, "spin_in_its_sphere_in_HSE06": {"s": 0.02, "p": 0.037, "d": 3.066}, "isotropic_a_MHz": {"HSE06": -61.2, "DD-PBE0": -59.7, "r²SCAN": -43.4, "PBEsol": -51.8, "PBEsol on the mesh": -51.6}, "core's_part_of_a_in_HSE06_MHz": -156, "axial_b_MHz": {"HSE06": -31.6, "DD-PBE0": -31.8, "r²SCAN": -30.2, "PBEsol": -31.1, "PBEsol on the mesh": -31.1}, "principal_values_in_HSE06_MHz": [-124, -44.9, -14.4], "axis_of_b_in_HSE06": "0.00 -0.38 0.93", "quadrupole_coupling_eQVzz/h_MHz": {"HSE06": 76.4, "DD-PBE0": 71.2, "r²SCAN": 63.1, "PBEsol": 58.3, "PBEsol on the mesh": 59.0}, "η_in_HSE06": 0.55}, {"nucleus": "⁶⁹Ga", "count": 2, "place_Å": "1.63 -1.86 1.26", "from_the_nearest_atom_with_the_most_spin_Å": 3.16, "neighbours": "4 N at 1.93 to 1.95 Å", "spin_on_each_atom": {"HSE06": 0.013, "DD-PBE0": 0.014, "r²SCAN": 0.017, "PBEsol": 0.019, "PBEsol on the mesh": 0.019}, "spin_in_its_sphere_in_HSE06": {"s": 0.008, "p": 0.013, "d": -0.003}, "isotropic_a_MHz": {"HSE06": 28.2, "DD-PBE0": 27.7, "r²SCAN": 32.5, "PBEsol": 31.7, "PBEsol on the mesh": 32.0}, "axial_b_MHz": {"HSE06": 1.33, "DD-PBE0": 1.45, "r²SCAN": 1.59, "PBEsol": 1.84, "PBEsol on the mesh": 1.83}, "principal_values_in_HSE06_MHz": [30.9, 27.0, 26.8], "axis_of_b_in_HSE06": "0.67 -0.51 0.54", "quadrupole_coupling_eQVzz/h_MHz": {"HSE06": 14.8, "DD-PBE0": 14.4, "r²SCAN": 13.5, "PBEsol": 13.2, "PBEsol on the mesh": 13.3}, "η_in_HSE06": 0.29}, {"nucleus": "¹⁴N", "count": 2, "place_Å": "1.81 1.96 0.57", "from_the_nearest_atom_with_the_most_spin_Å": 3.86, "neighbours": "3 Ga at 1.92 to 1.93 Å", "spin_on_each_atom": {"HSE06": 0.841, "DD-PBE0": 0.804, "r²SCAN": 0.779, "PBEsol": 0.648, "PBEsol on the mesh": 0.655}, "spin_in_its_sphere_in_HSE06": {"s": 0.023, "p": 0.533}, "isotropic_a_MHz": {"HSE06": 7.31, "DD-PBE0": 6.63, "r²SCAN": 11.7, "PBEsol": 4.79, "PBEsol on the mesh": 4.85}, "core's_part_of_a_in_HSE06_MHz": -7.75, "axial_b_MHz": {"HSE06": 7.6, "DD-PBE0": 7.34, "r²SCAN": 7.19, "PBEsol": 5.81, "PBEsol on the mesh": 5.88}, "principal_values_in_HSE06_MHz": [22.5, -0.33, -0.24], "axis_of_b_in_HSE06": "0.81 0.47 -0.34", "quadrupole_coupling_eQVzz/h_MHz": {"HSE06": 4.18, "DD-PBE0": 3.91, "r²SCAN": 3.65, "PBEsol": 2.5, "PBEsol on the mesh": 2.56}, "η_in_HSE06": 0.05}, {"nucleus": "⁶⁹Ga", "count": 2, "place_Å": "1.58 3.72 1.32", "from_the_nearest_atom_with_the_most_spin_Å": 5.54, "neighbours": "4 N at 1.92 to 1.95 Å", "spin_on_each_atom": {"HSE06": -0.005, "DD-PBE0": -0.005, "r²SCAN": -0.007, "PBEsol": -0.002, "PBEsol on the mesh": -0.002}, "spin_in_its_sphere_in_HSE06": {"s": -0.006, "p": -0.011, "d": 0.009}, "isotropic_a_MHz": {"HSE06": -20.4, "DD-PBE0": -19.4, "r²SCAN": -20.5, "PBEsol": -16.5, "PBEsol on the mesh": -16.1}, "axial_b_MHz": {"HSE06": -0.17, "DD-PBE0": -0.2, "r²SCAN": -0.13, "PBEsol": -0.28, "PBEsol on the mesh": -0.29}, "principal_values_in_HSE06_MHz": [-20.7, -20.3, -20.1], "axis_of_b_in_HSE06": "0.40 -0.48 0.78", "quadrupole_coupling_eQVzz/h_MHz": {"HSE06": 11.4, "DD-PBE0": 11.2, "r²SCAN": 10.9, "PBEsol": 10.6, "PBEsol on the mesh": 10.5}, "η_in_HSE06": 0.22}, {"nucleus": "⁶⁹Ga", "count": 2, "place_Å": "-3.22 0.89 1.31", "from_the_nearest_atom_with_the_most_spin_Å": 4.51, "neighbours": "4 N at 1.93 to 1.95 Å", "spin_on_each_atom": {"HSE06": -0.005, "DD-PBE0": -0.004, "r²SCAN": -0.006, "PBEsol": -0.001, "PBEsol on the mesh": -0.001}, "spin_in_its_sphere_in_HSE06": {"s": -0.006, "p": -0.011, "d": 0.009}, "isotropic_a_MHz": {"HSE06": -20.1, "DD-PBE0": -19.1, "r²SCAN": -20.2, "PBEsol": -16.2, "PBEsol on the mesh": -15.9}, "axial_b_MHz": {"HSE06": -0.13, "DD-PBE0": -0.16, "r²SCAN": -0.1, "PBEsol": -0.3, "PBEsol on the mesh": -0.3}, "principal_values_in_HSE06_MHz": [-20.4, -20.1, -19.9], "axis_of_b_in_HSE06": "0.39 0.53 0.76", "quadrupole_coupling_eQVzz/h_MHz": {"HSE06": 11.1, "DD-PBE0": 10.8, "r²SCAN": 10.5, "PBEsol": 10.2, "PBEsol on the mesh": 10.2}, "η_in_HSE06": 0.24}, {"nucleus": "⁶⁹Ga", "count": 2, "place_Å": "3.21 -0.92 -1.32", "from_the_nearest_atom_with_the_most_spin_Å": 3.21, "neighbours": "4 N at 1.93 to 1.95 Å", "spin_on_each_atom": {"HSE06": 0.012, "DD-PBE0": 0.012, "r²SCAN": 0.013, "PBEsol": 0.016, "PBEsol on the mesh": 0.017}, "spin_in_its_sphere_in_HSE06": {"s": 0.003, "p": 0.005, "d": 0.003}, "isotropic_a_MHz": {"HSE06": 10.7, "DD-PBE0": 11.4, "r²SCAN": 12.8, "PBEsol": 15.0, "PBEsol on the mesh": 15.8}, "axial_b_MHz": {"HSE06": 0.81, "DD-PBE0": 0.86, "r²SCAN": 0.89, "PBEsol": 0.99, "PBEsol on the mesh": 0.98}, "principal_values_in_HSE06_MHz": [12.3, 10.3, 9.37], "axis_of_b_in_HSE06": "0.80 0.47 0.37", "quadrupole_coupling_eQVzz/h_MHz": {"HSE06": 3.6, "DD-PBE0": 3.39, "r²SCAN": 3.22, "PBEsol": 2.84, "PBEsol on the mesh": 2.96}, "η_in_HSE06": 0.28}, {"nucleus": "⁶⁹Ga", "count": 2, "place_Å": "1.60 -3.68 -1.31", "from_the_nearest_atom_with_the_most_spin_Å": 3.19, "neighbours": "4 N at 1.95 Å", "spin_on_each_atom": {"HSE06": 0.008, "DD-PBE0": 0.008, "r²SCAN": 0.008, "PBEsol": 0.01, "PBEsol on the mesh": 0.01}, "spin_in_its_sphere_in_HSE06": {"s": 0.002, "p": 0.004, "d": 0.002}, "isotropic_a_MHz": {"HSE06": 8.78, "DD-PBE0": 8.63, "r²SCAN": 9.18, "PBEsol": 9.59, "PBEsol on the mesh": 10.3}, "axial_b_MHz": {"HSE06": 0.61, "DD-PBE0": 0.62, "r²SCAN": 0.6, "PBEsol": 0.69, "PBEsol on the mesh": 0.68}, "principal_values_in_HSE06_MHz": [10.0, 8.45, 7.88], "axis_of_b_in_HSE06": "-0.12 0.95 -0.29", "quadrupole_coupling_eQVzz/h_MHz": {"HSE06": -2.03, "DD-PBE0": -2.08, "r²SCAN": -2.17, "PBEsol": -2.22, "PBEsol on the mesh": -2.23}, "η_in_HSE06": 0.28}, {"nucleus": "¹⁴N", "count": 1, "place_Å": "0.00 -1.20 0.42", "from_the_nearest_atom_with_the_most_spin_Å": 1.72, "neighbours": "1 Mn at 1.72 Å and 2 Ga at 1.95 Å", "spin_on_each_atom": {"HSE06": -0.341, "DD-PBE0": -0.249, "r²SCAN": -0.193, "PBEsol": -0.077, "PBEsol on the mesh": -0.08}, "spin_in_its_sphere_in_HSE06": {"s": -0.014, "p": -0.257}, "isotropic_a_MHz": {"HSE06": -5.34, "DD-PBE0": -4.15, "r²SCAN": -4.1, "PBEsol": -2.46, "PBEsol on the mesh": -2.48}, "core's_part_of_a_in_HSE06_MHz": 3.76, "axial_b_MHz": {"HSE06": -2.3, "DD-PBE0": -1.74, "r²SCAN": -1.35, "PBEsol": -0.87, "PBEsol on the mesh": -0.87}, "principal_values_in_HSE06_MHz": [-9.94, -5.25, -0.84], "quadrupole_coupling_eQVzz/h_MHz": {"HSE06": -1.31, "DD-PBE0": -1.07, "r²SCAN": -0.84, "PBEsol": -0.54, "PBEsol on the mesh": -0.54}, "η_in_HSE06": 0.66}], "agreement_between_methods": {"about": "Each is against HSE06. The overlap is 1 − Σ|s − s′|/Σ(|s| + |s′|) over all atoms, and is 1 where their spins are the same. The counts and the mean are over the shells above that have a principal value of 5 MHz or more in HSE06, and the mean is of the changes' sizes, in the principal value whose axis lies nearest to that of HSE06's largest.", "DD-PBE0": {"overlap_of_the_atoms'_spins": 0.96, "shells_with_the_same_sign_of_a": "8 of 8", "same_strongest_shell": true, "mean_change_in_the_largest_principal_value_percent": 6}, "r²SCAN": {"overlap_of_the_atoms'_spins": 0.94, "shells_with_the_same_sign_of_a": "8 of 8", "same_strongest_shell": true, "mean_change_in_the_largest_principal_value_percent": 13}, "PBEsol": {"overlap_of_the_atoms'_spins": 0.85, "shells_with_the_same_sign_of_a": "8 of 8", "same_strongest_shell": true, "mean_change_in_the_largest_principal_value_percent": 24}}, "host_crystal": {"space_group": "P6_3mc", "primitive_cell_Å": ["3.1839 0.0000 0.0000", "-1.5920 2.7574 0.0000", "0.0000 0.0000 5.1846"], "supercell_matrix": [[3, -1, 1], [-2, -3, 2], [1, -2, -2]], "nearest_image_Å": 12.6}, "run_times": ["a rough start in PBEsol or PBEsol+U, an HSE06 relaxation, and the couplings in HSE06 and then in the three other methods, and in PBEsol on a mesh, in VASP (155 atoms): 38,717 s on 32 vCPUs (AMD EPYC).", "a rough start in PBEsol or PBEsol+U and an HSE06 relaxation of the other state, in VASP (155 atoms): 7,357 s on 32 vCPUs (AMD EPYC)."]}